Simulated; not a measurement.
{"formula": "NaFeTi3O8", "space_group": "Cm", "property": "magnetic ground state among collinear orders", "method": {"name": "r²SCAN+U (U = 2.5 eV on Fe and 1.4 eV on Ti)", "program": "dft", "known_error": "On oxides and halides with a U in our tests, it told rightly whether a magnet has a net moment or is an antiferromagnet in 158 of 184, missed measured ordered moments by 0.3 μB on average, and gave an order to 10 of 11 that really have none. Its competing phases and elements may have used any of our builds. Put on one zero, their energies agreed within 0.13 meV per atom in nine of ten, but about one magnetic run in fifty ended in another state."}, "notes": ["The moments are spins alone, and a site's is that within a sphere whose radius is about 0.4 of its atom's shortest bond.", "A label such as O1 counts that element's sites, in the structure's order.", "In our tests on oxides, the gap in r²SCAN with a U missed measured ones by 0.5 eV on average, and was about as often too wide as too narrow."], "caution": "Some of these results are doubtful; see the notes after them.", "structure": {"cell": {"a": 12.302, "b": 3.81, "c": 6.511, "beta": 107.41}, "sites": [["Na", "2a", 0, 0, 0], ["Fe", "2a", 0.3054, 0, 0.7397], ["Ti", "2a", 0.4047, 0, 0.3249], ["Ti", "2a", 0.6093, 0, 0.7335], ["Ti", "2a", 0.7075, 0, 0.3252], ["O", "2a", 0.1405, 0, 0.749], ["O", "2a", 0.2421, 0, 0.3725], ["O", "2a", 0.3849, 0, 0.0392], ["O", "2a", 0.4523, 0, 0.6683], ["O", "2a", 0.5663, 0, 0.4034], ["O", "2a", 0.634, 0, 0.0427], ["O", "2a", 0.7683, 0, 0.681], ["O", "2a", 0.8691, 0, 0.3282]], "relaxed_in": "r²SCAN+U (U = 2.5 eV on Fe and 1.4 eV on Ti)", "starting_structure": "a calculated one from the Materials Project"}, "values": {"magnetic_order": "antiferromagnetic", "kind_of_order_is_decided_in_this_method": true, "net_moment_μB_per_formula_unit": 0.0, "site_moments_μB": {"Fe": [3.88, -3.88], "O1": [0.09, -0.09], "O2": [0.04, -0.04], "O3": [0.12, -0.12], "O4": [0.07, -0.07]}, "list_of_orders": [{"order": "the ground state's order (spins opposed in all of the Fe–Fe pairs at 3.81 Å, half at 6.44 Å and all at 6.51 Å)", "energy_meV_per_magnetic_atom": -90}, {"order": "spins opposed in all of the Fe–Fe pairs at 3.81 Å, half at 6.44 Å and none at 6.51 Å", "energy_meV_per_magnetic_atom": -90}, {"order": "spins opposed in none of the Fe–Fe pairs at 3.81 Å, all at 6.44 Å and all at 6.51 Å", "energy_meV_per_magnetic_atom": -1.5}, {"order": "spins opposed in none of the Fe–Fe pairs at 3.81 Å, none at 6.44 Å and all at 6.51 Å", "energy_meV_per_magnetic_atom": -0.9}, {"order": "parallel spins", "energy_meV_per_magnetic_atom": 0}]}, "ground_state": {"method": "r²SCAN+U", "program": "dft", "energy_above_hull_meV_per_atom": 1}, "notes_on_the_results": {"notes": ["By their coarse meshes of k-points, the list's energies can be several meV off.", "Spins are opposed in all of the Fe–Fe pairs at 3.81 Å. The spins form alternating (1 1 −1) layers, 3.3 Å apart. The pairs that O bridges at over 140° are Fe–O–Fe at 3.81 Å (151°), all opposed.", "This is the lowest state found from seven collinear starts. The list's distances and energies, per Fe, are from rougher runs with fewer k-points, on the structure relaxed from parallel spins. With the two compared states relaxed and with the full k-points, this state lies 94 meV per Fe below parallel spins. The list leaves out further states, from −0.8 up."]}}